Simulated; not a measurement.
{"formula": "K2PmDySe4", "space_group": "P2/m", "property": "relaxed structure and formation energy", "method": {"name": "r²SCAN+rVV10", "program": "our DFT code"}, "notes": ["A learned potential took the relaxation's first steps, and DFT finished it. No distortion of lower symmetry was looked for, except any that an order of spins or orbitals brings, so the crystal may be unstable against one.", "The hull is built from a list of measured and predicted phases of these elements, in the same method. Most of those were relaxed by a learned potential and then loosely by DFT, which in a few left the potential's cell as it was.", "The density takes Pm's mass number as 145.", "A label such as K1 counts that element's sites, in the structure's order.", "The formation energy is relative to bcc K, double hcp Pm, hcp Dy (taken without spin, though weak 5d moments would lower that metal by about 20 meV per atom in r²SCAN with 4f frozen) and trigonal Se.", "Our list of phases has no other structure of this formula, so none was compared.", "Pm and Dy are calculated as trivalent, with their 4f electrons held in the core, so those moments and levels are left out. Their PAW files are pslibrary's, regenerated with an added f projector that was set by agreement with VASP.", "Holding 4f in the core leaves false steps in formation energy from one lanthanide to the next. The energy above the hull mostly cancels these steps. A frozen 4f shell overstates the lanthanides' contraction. In our r²SCAN tests against measured cells, insulators' volumes were typically 2% too large with Pr or Nd and 1 to 2% too small with Dy to Tm, against 0.5% too large with Y, La or Lu.", "Promethium has no stable isotope, so this crystal is radioactive.", "The gap in r²SCAN+rVV10 is usually too narrow, but the 4f levels that are left out, above all Pr's and Tb's, can really lie inside a wide gap, and make the real one narrower still."], "values": {"formation_energy_eV_per_atom": -2.048, "energy_above_hull_meV_per_atom": 3, "band_gap_eV": 2.17, "gap_is_direct": true, "least_direct_gap_eV": 2.17, "density_g_per_cm3": 4.98, "volume_Å3_per_atom": 29.21, "magnetic_order_without_4f_moments": "none", "dimensions_of_bonding": 3, "is_polar": false, "nearest_neighbours_Å": {"Dy–Se": 2.88, "Pm–Se": 2.94, "K–Se": 3.25}, "neighbours": {"K1": "6 Se at 3.30 Å [KSe₆ octahedron, angles 80 to 100°]", "K2": "6 Se (2 at 3.25 and 4 at 3.26 Å) [KSe₆ octahedron, angles 79 to 101°]", "Pm": "6 Se at 2.94 Å [PmSe₆ octahedron, angles 86 to 94°]", "Dy": "6 Se (2 at 2.88 and 4 at 2.89 Å) [DySe₆ octahedron, angles 86 to 94°]", "Se1": "1 Dy at 2.88 Å, 2 Pm at 2.94 Å and 3 K (2 at 3.26 and 1 at 3.30 Å)", "Se2": "2 Dy at 2.89 Å, 1 Pm at 2.94 Å and 3 K (1 at 3.25 and 2 at 3.30 Å)"}, "lowest_mixture_of_other_formulas": [{"formula": "KDySe2", "space_group": "R-3m", "share_of_atoms": 0.5, "formation_energy_eV_per_atom": -2.059, "structure_is_by_analogy": true}, {"formula": "KPmSe2", "space_group": "R-3m", "share_of_atoms": 0.5, "formation_energy_eV_per_atom": -2.043, "structure_is_by_analogy": true}], "energy_above_that_mixture_meV_per_atom": 3}, "structure": {"cell": {"a": 7.317, "b": 4.224, "c": 7.944, "beta": 107.87}, "sites": [["K", "1a", 0, 0, 0], ["K", "1e", 0.5, 0.5, 0], ["Pm", "1f", 0, 0.5, 0.5], ["Dy", "1g", 0.5, 0, 0.5], ["Se", "2m", 0.2433, 0, 0.7116], ["Se", "2n", 0.2697, 0.5, 0.2913]], "relaxed_in": "r²SCAN+rVV10", "before_relaxation": {"source": "a calculated one from the Alexandria database", "space_group": "P2/m", "cell": {"a": 7.39, "b": 4.267, "c": 8.078, "beta": 107.74}, "sites": [["K", "1a", 0, 0, 0], ["K", "1e", 0.5, 0.5, 0], ["Pm", "1f", 0, 0.5, 0.5], ["Dy", "1g", 0.5, 0, 0.5], ["Se", "2m", 0.2418, 0, 0.7086], ["Se", "2n", 0.2703, 0.5, 0.294]]}}, "notes_on_the_results": {"notes": ["Through its 6 Se, Pm shares edges with 2 Pm and 4 Dy. Through its 6 Se, Dy shares edges with 4 Pm and 2 Dy. That count leaves out K.", "No moments survive from a start with parallel spins.", "The band gap is direct, at Γ. The conduction bands are as low at the zone-boundary point k = (0.5, 0.5, −0.5), to within 0.01 eV. Here k is in the reciprocal axes of the conventional cell."], "on_the_method": {"known_error": "On compounds with a large volume per atom in our tests, it missed measured formation enthalpies by 0.06 eV per atom and volumes by 1.7% on average. Its competing phases and elements may have used any of our builds. Put on one zero, their energies agreed within 0.13 meV per atom in nine of ten, but about one magnetic run in fifty ended in another state."}}, "run_times": {"relaxation_and_ground_state": ["The learned potential PET-OMat, first guess at the structure, which DFT may not use (8 atoms): 8 s on 4 vCPUs (AMD EPYC).", "Our DFT code, r²SCAN+rVV10 single point, 2 runs (8 atoms): 26 s (168 k-points) and 30 s (36 k-points, spin-polarised) on 4 vCPUs (Intel Xeon).", "Our DFT code, r²SCAN+rVV10 relaxation (8 atoms, 36 k-points, 6 steps): 20 s on 4 vCPUs (Intel Xeon).", "Our DFT code, r²SCAN+rVV10 single point with band energies (8 atoms, 36 k-points, bands at 108 k-points): 15 s on 16 vCPUs (Intel Xeon).", "Our DFT code, r²SCAN+rVV10 single point with band energies (8 atoms, 36 k-points, bands at 20 k-points): 14 s on 4 vCPUs (Intel Xeon).", "Together these used 11 vCPU-minutes."]}}